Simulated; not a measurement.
{"formula": "Zr6Al2S", "space_group": "P2_1/c", "property": "plasma frequency and Fermi velocity", "method": {"name": "r²SCAN", "program": "The DFT code and BoltzTraP2 26.3.1", "known_error": "In our tests on 28 metals, its plasma frequencies missed the measured ones by 13% in the median and were mostly too high, most of all in the magnets Fe and FeSn, at 1.7 and 2.6 times the measured."}, "notes": ["BoltzTraP2 interpolated the bands from 3069 irreducible k-points. The sums over the Fermi surface are at 300 K, without spin–orbit coupling. The plasma frequency is Drude's, unscreened. All electrons are taken to have one mean free path λ, which isn't calculated. Correlations that make electrons heavier are left out."], "structure": {"cell": {"a": 5.852, "b": 7.263, "c": 10.691, "beta": 123.24}, "sites": [["Zr", "4e", 0.0959, 0.1776, 0.4504], ["Zr", "4e", 0.3134, 0.679, 0.4522], ["Zr", "4e", 0.3947, 0.0267, 0.2736], ["Al", "4e", 0.1696, 0.1168, 0.7488], ["S", "2a", 0, 0, 0]], "relaxed_in": "r²SCAN", "starting_structure": "a calculated one from the Alexandria database"}, "values": {"plasma_frequency_eV": 1.69, "rms_fermi_velocity_1e5_m_per_s": 1.66, "resistivity_times_mean_free_path_1e-16_ohm_m2": 31.3, "lowest_plasma_frequency_eV": 1.35, "highest_plasma_frequency_eV": 1.98, "resistivity_times_mean_free_path_along_best_axis_1e-16_ohm_m2": 23.5, "resistivity_times_mean_free_path_along_worst_axis_1e-16_ohm_m2": 45.8}, "ground_state": {"method": "r²SCAN", "program": "dft", "energy_above_hull_meV_per_atom": 101, "magnetic_order": "none"}, "notes_on_the_results": {"notes": ["The plasma frequency is 1.98 eV along b, 1.67 at 15° from the normal to the ab plane and 1.35 at 15° from a, with a root mean square of 1.69. On their own k-mesh, these sums have 0.84 states per eV and atom at the Fermi level.", "The resistivity times λ is 23.5 × 10⁻¹⁶ Ω m² along b, 32.0 at 9° from the normal to the ab plane and 45.8 at 9° from a, with a harmonic mean of 31.3."]}, "run_times": {"this_property": ["r²SCAN single point with band energies, 11 runs (18 atoms, 120 k-points): from 12 s (bands at 63 k-points) to 2.1 min (bands at 1,110 k-points) on 16 vCPUs, summing to 7.2 min.", "BoltzTraP2, band interpolation and Boltzmann transport, 5 runs (18 atoms): from 3 s (10 bands, 63 irreducible k-points) to 56 s (11 bands, 3,069 irreducible k-points) on 4 vCPUs (AMD EPYC), summing to 72 s.", "Together these used 2.0 vCPU-hours."]}}